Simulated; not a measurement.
{"formula": "Rb5ScO4", "space_group": "Pmmn", "property": "orbital make-up of the electronic states", "method": {"name": "r²SCAN, with Löwdin's projections of the states", "program": "our DFT code", "known_error": "In our tests on 61 crystals, our DFT code and VASP agreed within 0.05 eV on a centre and 1 point on a share nine times in ten, but another choice of orbitals often changes a share by 10 to 60% of itself, and typically moves a centre by 0.1 eV, or by 0.3 for an early metal's d and 0.7 for a metal's p."}, "notes": ["Our DFT code projects the states on free atoms' orbitals, made orthogonal by Löwdin's method, and our own script averages over energy, so counts and shares are approximate.", "A shell's centre is the mean energy of the middle 80% of its filled states, over all its element's atoms, and its marks are the means around their 10% and 90% points. Its count includes its share of the bonds, so a formally empty shell has one too.", "What a shell has below the lowest energy that is counted, as in the 2s bands of N, O and F, is left out, so its count can be short.", "Energies are from the valence-band top, and states are counted down to −12 eV, or −17 for Rb 4p. A shell may have gaps between its marks, so its centre is a mean and needn't be a level. Weight in a distant band can pull a mark far out, and the centre too.", "The shares of the highest filled and the lowest empty state are means over any states that are degenerate with them. Those within 0.3 eV can differ, since a flatter band nearby can outweigh that state.", "The d shell of Sc is wide enough to take in part of the neighbours' states, so its weight in the filled states can be too high.", "These states are calculated without spin–orbit coupling, which would split Rb 4p.", "The remaining notes are on the crystal's structure and ground state.", "The gap in r²SCAN is typically 20 to 30% too narrow, by our tests."], "caution": "Some of these results are doubtful; see the notes after them.", "values": {"filled_shells": {"Rb 4p": {"electrons_per_atom": 6.0, "centre_eV": -10.69, "lower_mark_eV": -11.4, "upper_mark_eV": -10.1}, "Sc 3d": {"electrons_per_atom": 1.4, "centre_eV": -1.01, "lower_mark_eV": -1.2, "upper_mark_eV": -0.8}, "O 2p": {"electrons_per_atom": 5.3, "centre_eV": -0.75, "lower_mark_eV": -1.2, "upper_mark_eV": -0.2}}, "shares_within_0.3_eV_of_the_valence_band_top_percent": {"O 2p": 95, "the rest": 5}, "shares_within_0.3_eV_of_the_conduction_band_bottom_percent": {"O 2p": 4, "Sc 3d": 1, "the rest": 95}, "shares_of_the_highest_filled_state_percent": {"O 2p": 96, "the rest": 4}, "shares_of_the_lowest_empty_state_percent": {"O 2p": 2, "the rest": 97}}, "structure": {"origin_choice": 2, "cell": {"a": 8.164, "b": 8.825, "c": 6.555}, "sites": [["Rb", "2a", 0.25, 0.25, 0.1495], ["Rb", "8g", 0.0159, 0.5603, 0.2621], ["Sc", "2b", 0.25, 0.75, 0.7872], ["O", "4e", 0.25, 0.5566, 0.9528], ["O", "4f", 0.5406, 0.25, 0.375]], "relaxed_in": "r²SCAN", "starting_structure": "a calculated one from the Alexandria database"}, "ground_state": {"method": "r²SCAN", "program": "our DFT code", "energy_above_hull_meV_per_atom": 28, "magnetic_order": "none"}, "notes_on_the_results": {"notes": ["The highest energy at which Rb 4p holds most of the states is −9.97 eV, and the next band begins 8.50 eV above that.", "The rest of the states lies in shells that aren't named, such as most elements' outer s, or in no orbital, as between the atoms. At the conduction-band bottom it is so large that the named shells are a poor description. Most metals' empty p shells aren't projected on, so their neighbours' counts and shares take in part of that weight.", "The remaining notes are on the crystal's structure and ground state.", "The crystal lies 28 meV per atom above another structure of this formula, one built by analogy with a form of Rb₅GaO₄, in space group Pbca."]}, "run_times": {"this_property": ["Our DFT code, r²SCAN single point with density of states (20 atoms, 36 k-points, 441-point k-mesh for the density of states): 59 s on 16 vCPUs (Intel Xeon)."]}}